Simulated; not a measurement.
{"formula": "ZrCo4Pd", "space_group": "F-43m", "property": "optical response and colour of a metal", "method": {"name": "r²SCAN", "program": "dft", "known_error": "In our tests on 21 metals, its reflectance near 633 nm missed the measured one by 4 percentage points in the median, but by 19 to 28 in copper, TiN and AuAl₂, and in an earlier test by 38 in VN."}, "notes": ["The spectrum is that of independent particles, without local fields or spin–orbit coupling. The free electrons' damping isn't calculated, but taken as 0.1 eV. The transitions between bands are smeared by 0.1 eV, and their lifetimes, which would smooth peaks and dips, are left out.", "A reflectance is a flat surface's at normal incidence, and the colour is that of its mirror reflection in daylight. They and ε are means over polarisations. The film is free-standing and has that mean ε, and the sunlight is AM1.5G. The sphere is far smaller than the wavelength, and a value for a range is a mean over photon energy. The dip is the lowest clear local minimum from 390 to 750 nm, and its place is only rough.", "These are the figures of the magnetic order that is given, and can change much with that order. The plasma energy and colour can be far off if the moments are false.", "The lowest plasmon is taken as the first energy at which ε₁ rises through zero with an ε₂ under 2, or under 5 if that zero is sharp. The strongest peak of energy loss can lie far higher. Over 8 eV ε₁ often grazes zero, so the plasmon can be many eV wide, and another zero could have counted. Its energy hasn't been tested against measurement.", "The remaining notes are on the crystal's structure and ground state.", "r²SCAN puts the magnetic metals Cr, Fe and Co too low in energy beside many of their compounds, so one that has been made can seem unstable, most of all where that element is among its competing phases.", "r²SCAN can give a metal moments that are too large, or that the real one lacks, and can choose the wrong order."], "values": {"unscreened_plasma_energy_of_free_electrons_eV": 3.41, "lowest_plasmon_eV": 9.45, "interband_onset_eV": null, "reflectance_percent": {"450 nm": 54, "550 nm": 55, "633 nm": 60, "650 nm": 61}, "permittivity_at_633_nm": {"ε1": -5.3, "ε2": 22}, "dip_in_reflectance": {"wavelength_nm": 470, "reflectance_percent": 53}, "interband_ε2": {"0.5 eV": 78, "0.75 eV": 56, "1 eV": 57, "1.25 eV": 50, "1.5 eV": 41, "2 eV": 22, "3 eV": 18, "5 eV": 9.3}, "plasmonic_quality_−ε1/ε2_at_633_nm": 0.24, "colour_CIELAB": {"L*": 80, "a*": 3, "b*": 2, "C*": 3}, "sunlight_absorbed_by_an_opaque_piece_percent": 37, "daylight_through_a_10_nm_film_percent": 22, "absorption_of_a_small_sphere_in_water_um2_per_um3": {"400 to 700 nm": 13, "700 to 1350 nm": 3.4}, "mean_interband_ε2_from_800_to_2500_nm": 54}, "structure": {"cell": {"a": 6.803}, "sites": [["Zr", "4a", 0, 0, 0], ["Co", "16e", 0.6252, 0.6252, 0.6252], ["Pd", "4c", 0.25, 0.25, 0.25]], "relaxed_in": "r²SCAN", "starting_structure": "a calculated one from the Alexandria database"}, "ground_state": {"method": "r²SCAN", "program": "dft", "energy_above_hull_meV_per_atom": 64, "magnetic_order": "ferromagnetic"}, "notes_on_the_results": {"notes": ["The mean ε₁ first rises through zero at 0.69 eV, but with an ε₂ of 61 that is too damped to count as a plasmon. The lowest zero that is sharp, or has little loss, is the plasmon at 9.45 eV.", "The mean ε₂ of the transitions between bands is already over 1 at 0.3 eV, the lowest energy that is looked at, so no onset is given. A clear window, in which it stays under 1 just above the plasmon, is looked for only where the plasmon lies under 5 eV.", "The absorption of a small sphere of it in water has no strong, clear peak between 0.5 and 5 eV, but rises to 58 μm² per μm³ by 5 eV. The sphere's plasmon needs ε₁ near −3.5 and a small ε₂."]}, "run_times": {"this_property": ["r²SCAN single point with independent-particle optics (6 atoms, 10×10×10 k-mesh, 109 bands, k·p interpolation between the k-points, spin-polarised): 76 s on 4 vCPUs (AMD EPYC)."]}}